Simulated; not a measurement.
{"formula": "Bi2MnSe4", "space_group": "C2/m", "property": "relaxed structure and formation energy", "method": {"name": "r²SCAN+rVV10", "program": "dft", "known_error": "On compounds with a large volume per atom in our tests, it missed measured formation enthalpies by 0.06 eV per atom and volumes by 1.7% on average. Its competing phases and elements may have used any of our builds. Put on one zero, their energies agreed within 0.13 meV per atom in nine of ten, but about one magnetic run in fifty ended in another state."}, "notes": ["A learned potential took the relaxation's first steps, and DFT finished it. No distortion of lower symmetry was looked for, except any that an order of spins or orbitals brings, so the crystal may be unstable against one.", "The values with spin–orbit coupling rest on a further run, with no atom moved and the spins started along c. All the others leave it out. In our tests on four compounds of Pb, formation energies lay 0.12 eV per atom below measured enthalpies on average without the coupling, and 0.03 below with it.", "The hull is built from a list of measured and predicted phases of these elements, in the same method. Most of those were relaxed by a learned potential and then loosely by DFT, which in a few left the potential's cell as it was.", "In our tests the cohesive energies of 22 transition metals missed by 0.4 eV per atom on average, and a compound carries its elements' errors in proportion.", "Without spin–orbit coupling, which lowers free atoms of Tl, Pb, Bi and Po, the cohesive energy is too high.", "A label such as Bi1 counts that element's sites, in the structure's order.", "Its gap is called direct or indirect in the zone of the magnetic cell, which is twice as large as the crystal's primitive cell and folds its bands.", "Without spin–orbit coupling, the gap in r²SCAN+rVV10 of a compound of Pb, Bi or Po can be far wider than the real one, as it is in PbTe and Bi₂Te₃.", "With spin–orbit coupling a gap in r²SCAN+rVV10 is usually too narrow, so it needn't be nearer the real one than the gap without.", "r²SCAN+rVV10 can choose the wrong magnetic order, or give one to a crystal that really has none."], "caution": "Some of these results are doubtful; see the notes after them.", "structure": {"cell": {"a": 13.221, "b": 4.057, "c": 15.274, "beta": 115.54}, "sites": [["Bi", "4i", 0.2201, 0, 0.3714], ["Bi", "4i", 0.3518, 0, 0.1398], ["Mn", "2a", 0, 0, 0], ["Mn", "2c", 0, 0, 0.5], ["Se", "4i", 0.0144, 0, 0.1747], ["Se", "4i", 0.1663, 0, 0.6797], ["Se", "4i", 0.3425, 0, 0.9561], ["Se", "4i", 0.4015, 0, 0.557]], "relaxed_in": "r²SCAN+rVV10", "before_relaxation": {"source": "a calculated one from the Materials Project", "space_group": "C2/m", "cell": {"a": 13.325, "b": 4.079, "c": 15.466, "beta": 115.43}, "sites": [["Bi", "4i", 0.221, 0, 0.3722], ["Bi", "4i", 0.3519, 0, 0.1372], ["Mn", "2a", 0, 0, 0], ["Mn", "2c", 0, 0, 0.5], ["Se", "4i", 0.0127, 0, 0.1736], ["Se", "4i", 0.1664, 0, 0.6778], ["Se", "4i", 0.343, 0, 0.9564], ["Se", "4i", 0.3995, 0, 0.5545]]}}, "values": {"formation_energy_eV_per_atom": -0.578, "energy_above_hull_meV_per_atom": 1, "cohesive_energy_eV_per_atom": 3.34, "band_gap_eV": 1.0, "gap_is_direct": false, "least_direct_gap_eV": 1.26, "density_g_per_cm3": 7.09, "volume_Å3_per_atom": 26.4, "magnetic_order": "antiferromagnetic", "kind_of_order_is_decided_in_this_method": true, "net_moment_μB_per_formula_unit": 0.0, "formation_energy_with_spin_orbit_eV_per_atom": -0.505, "band_gap_with_spin_orbit_eV": 0.55, "dimensions_of_bonding": 3, "is_polar": false, "nearest_neighbours_Å": {"Mn–Se": 2.59, "Bi–Se": 2.75}, "neighbours": {"Bi1": "6 Se at 2.82 to 3.07 Å [BiSe₆ octahedron, angles 83 to 95°]", "Bi2": "7 Se (5 at 2.75 to 3.10 and 2 at 3.51 Å)", "Mn1 and Mn2": "6 Se at 2.59 to 2.77 Å [MnSe₆ octahedron, angles 85 to 95°]", "Se1": "1 Mn at 2.59 Å and 3 Bi (2 at 2.83 and 1 at 3.06 Å)", "Se2": "1 Mn at 2.68 Å and 4 Bi (2 at 2.83 and 2 at 3.51 Å)", "Se3": "3 Bi (1 at 2.75 and 2 at 3.10 Å) and 2 Mn at 2.77 Å", "Se4": "2 Mn at 2.75 Å and 3 Bi (1 at 2.82 and 2 at 3.07 Å)"}, "shortest_distances_of_other_pairs_Å": {"Bi–Mn": 3.92}, "lowest_mixture_of_other_formulas": [{"formula": "Bi2Se3", "space_group": "R-3m", "share_of_atoms": 0.714, "formation_energy_eV_per_atom": -0.439, "structure_is_from": "the Materials Project"}, {"formula": "MnSe", "space_group": "P6_3/mmc", "share_of_atoms": 0.286, "formation_energy_eV_per_atom": -0.93, "structure_is_from": "the Materials Project"}], "energy_above_that_mixture_meV_per_atom": 1}, "notes_on_the_results": {"notes": ["Through its 6 Se, Bi1 shares edges with 5 Bi and 3 Mn, and corners with 4 Bi (Bi–Se–Bi 118 to 149°) and 3 Mn. Through its 7 Se, Bi2 shares faces with 2 Bi, edges with 3 Bi and 3 Mn, and corners with 4 Bi and 4 Mn. Through its 6 Se, Mn1 shares edges with 6 Bi and 2 Mn, and corners with 6 Bi. Through its 6 Se, Mn2 shares edges with 6 Bi and 2 Mn, and corners with 8 Bi.", "The formation energy is relative to rhombohedral Bi, antiferromagnetic δ-Mn (lower in r²SCAN+rVV10 than its usual form) and trigonal Se.", "Another structure of this formula, one built by analogy in space group R-3m, lies 14 meV per atom above the crystal.", "The relaxed crystal is itself among the listed phases, one from the Materials Project, and the Materials Project or the COD lists a sample in its space group.", "Its band edges weren't searched for again with spin–orbit coupling, so its gap with that may be too wide."]}, "run_times": {"relaxation_and_ground_state": ["r²SCAN+rVV10 single point, 20 runs (spin-polarised): from 7 s (14 atoms, 64 k-points, light settings) to 47 s (56 atoms, 24 k-points, light settings) on 16 vCPUs (AMD EPYC), summing to 6.7 min.", "r²SCAN+rVV10 relaxation (14 atoms, 64 k-points, spin-polarised, 7 steps): 29 s on 16 vCPUs (AMD EPYC).", "r²SCAN+rVV10 single point with band energies, 5 runs (28 atoms, spin-polarised): from 27 s (12 k-points, bands at 14 k-points) to 2.2 min (72 k-points, bands at 94 k-points) on 16 vCPUs (AMD EPYC), summing to 6.6 min.", "r²SCAN+rVV10+SOC single point with band energies (28 atoms, 12 k-points, bands at 14 k-points): 13 min on 16 vCPUs (AMD EPYC).", "Together these used 7.2 vCPU-hours."]}}